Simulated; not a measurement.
{"formula": "Ti3Zn4Al2", "space_group": "C2/m", "property": "relaxed structure and formation energy", "method": {"name": "r²SCAN", "program": "dft", "known_error": "On alloys and other crystals with few anions or none in our tests, it missed measured formation enthalpies by 0.05 eV per atom and volumes by 1.5% on average. Its competing phases and elements may have used any of our builds. Put on one zero, their energies agreed within 0.13 meV per atom in nine of ten, but about one magnetic run in fifty ended in another state."}, "notes": ["A learned potential took the relaxation's first steps, and DFT finished it. No distortion of lower symmetry was looked for, except any that an order of spins or orbitals brings, so the crystal may be unstable against one.", "The hull is built from a list of measured and predicted phases of these elements, in the same method. Most of those were relaxed by a learned potential and then loosely by DFT, which in a few left the potential's cell as it was.", "In our tests the cohesive energies of 22 transition metals missed by 0.4 eV per atom on average, and a compound carries its elements' errors in proportion.", "The states at the Fermi level are averaged over about 0.1 eV.", "A label such as Ti1 counts that element's sites, in the structure's order.", "The formation energy is relative to ω-Ti (lower in r²SCAN than its usual form), hcp Zn and fcc Al.", "Our list of phases has no other structure of this formula, so none was compared."], "values": {"formation_energy_eV_per_atom": -0.319, "energy_above_hull_meV_per_atom": 36, "cohesive_energy_eV_per_atom": 3.33, "band_gap_eV": 0.0, "states_at_fermi_level_per_eV_per_atom": 0.54, "unenhanced_sommerfeld_coefficient_mJ_per_K2_per_mol_of_atoms": 1.27, "density_g_per_cm3": 5.58, "volume_Å3_per_atom": 15.19, "magnetic_order": "none", "dimensions_of_bonding": 3, "is_polar": false, "nearest_neighbours_Å": {"Zn–Zn": 2.41, "Zn–Al": 2.46, "Ti–Zn": 2.83}, "neighbours": {"Ti1": "8 Zn (2 at 2.84, 4 at 2.86 and 2 at 2.87 Å), 4 Al at 2.85 Å and 2 Ti at 2.92 Å", "Ti2": "8 Zn at 2.83 to 2.87 Å, 4 Al (2 at 2.85 and 2 at 2.86 Å) and 2 Ti at 2.92 and 2.93 Å", "Zn1": "2 Zn at 2.41 and 2.94 Å, 3 Al (2 at 2.46 and 1 at 2.93 Å) and 6 Ti at 2.84 to 2.87 Å", "Zn2": "3 Zn (2 at 2.43 and 1 at 2.94 Å), 2 Al at 2.46 and 2.91 Å and 6 Ti at 2.83 to 2.87 Å", "Al": "5 Zn (3 at 2.46, 1 at 2.91 and 1 at 2.93 Å) and 6 Ti (4 at 2.85 and 2 at 2.86 Å)"}, "shortest_distances_of_other_pairs_Å": {"Al–Al": 3.8}, "lowest_mixture_of_other_formulas": [{"formula": "TiZn2", "space_group": "P6_3/mmc", "share_of_atoms": 0.467, "formation_energy_eV_per_atom": -0.29, "structure_is_from": "the Materials Project"}, {"formula": "Ti2Zn3Al3", "space_group": "Pmmm", "share_of_atoms": 0.356, "formation_energy_eV_per_atom": -0.397, "structure_is_from": "OQMD"}, {"formula": "TiAl", "space_group": "P4/mmm", "share_of_atoms": 0.178, "formation_energy_eV_per_atom": -0.444, "structure_is_from": "the Materials Project"}], "energy_above_that_mixture_meV_per_atom": 36}, "structure": {"cell": {"a": 9.393, "b": 4.242, "c": 7.905, "beta": 119.75}, "sites": [["Ti", "2a", 0, 0, 0], ["Ti", "4i", 0.3331, 0, 0.3336], ["Zn", "4i", 0.0555, 0, 0.3911], ["Zn", "4i", 0.2775, 0, 0.947], ["Al", "4i", 0.3895, 0, 0.7235]], "relaxed_in": "r²SCAN", "before_relaxation": {"source": "a calculated one from the Alexandria database", "space_group": "C2/m", "cell": {"a": 9.459, "b": 4.285, "c": 7.977, "beta": 120.05}, "sites": [["Ti", "2a", 0, 0, 0], ["Ti", "4i", 0.3329, 0, 0.3342], ["Zn", "4i", 0.0551, 0, 0.3903], ["Zn", "4i", 0.2777, 0, 0.9468], ["Al", "4i", 0.3897, 0, 0.7235]]}}, "notes_on_the_results": {"notes": ["No lower state came from starting with parallel or opposed spins."]}, "run_times": {"relaxation_and_ground_state": ["The learned potential PET-MAD, first guess at the structure, which DFT may not use (9 atoms): 11 s on 4 vCPUs (AMD EPYC).", "r²SCAN single point, 8 runs (9 atoms): from 10 s (240 k-points, light settings) to 27 s (240 k-points, spin-polarised, light settings) on 4 vCPUs (AMD EPYC), summing to 2.5 min.", "r²SCAN single point, 4 runs: from 8 s (9 atoms, 720 k-points) to 16 s (18 atoms, 120 k-points, spin-polarised, light settings) on 16 vCPUs, summing to 43 s.", "r²SCAN relaxation (9 atoms, 288 k-points, 5 steps): 10 s on 16 vCPUs (AMD EPYC).", "r²SCAN single point with band energies (9 atoms, 324 k-points, bands at 477 k-points): 11 s on 16 vCPUs (AMD EPYC).", "Together these used 28 vCPU-minutes."]}}